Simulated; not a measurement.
{"fragment": "Mo(PF2)2(PF3)3", "formula": "MoP5F13", "face": "Mo(110)", "about": "Part of a network of reactions for the thermal atomic layer deposition of Mo on itself. The slab was cut from the crystal at rev-vdW-DF2's lattice (a = 3.149 Å), and is 6.7 Å thick, with its lowest 50% of atoms held. In rev-vdW-DF2's tests of this slab with Cl, CO and an adatom, a finer k-mesh than the energies' moved an energy of adsorption by up to 0.03 eV (1.5%), a wider cell (where the site was the same) by 0.02 eV (0.8%), and more held layers by 0.02 eV (0.9%), where the percentages are of those energies' mean size. ", "method": "Plane-wave PAW DFT. rev-vdW-DF2 made the structures and vibrations, from starts that learned potentials proposed, and r²SCAN+rVV10, optB88-vdW and RPBE are single points on those structures. optB88-vdW is close kin to rev-vdW-DF2, so their agreement shows little, and RPBE has no dispersion, so it binds large fragments too weakly. A star marks what is adsorbed. Each fragment is alone in its cell on a clean face, where a film that grows is crowded and rough. Energies are electronic, with no zero-point energy unless they say so. The slab is Mo100, with its lowest 50 atoms held, in a cell of 1.75 nm² by 25 Å, with a dipole correction. Its k-mesh is 2×2 shifted for structures and 3×3 for energies, which are extrapolated from a Gaussian smearing of 0.2 eV. Each energy had a search for lower electronic states. rev-vdW-DF2's also tested for a magnet, and the other methods have spin only where it found one. Free molecules and solids were relaxed in rev-vdW-DF2 too, in cells and meshes of their own, and each method has one cutoff for them and the slab. Atoms count as bonded within 1.22 times the sum of their covalent radii plus 0.1 Å, and hollows of different stacking aren't told apart. Wavenumbers are with the slab held still, so by the reduced mass the stretch of a bond to one of its atoms is too low, by up to about half where that atom is much the lighter.", "search": "The learned potential PET-MAD relaxed 112 starts, which were made by docking it at random sites. It then tried 96 changes to the lowest. Another learned potential relaxed 144 more starts. DFT relaxed 5 of the proposed structures.", "known_errors": ["Against 9 binding energies of H, O and small molecules on Ru, Rh and Ir, derived from measurements, the mean absolute error was 0.33 eV (29% of the mean size) in rev-vdW-DF2, 0.49 (43%) in r²SCAN+rVV10, 0.33 (29%) in optB88-vdW and 0.29 (25%) in RPBE. In rev-vdW-DF2, all of them were too strong. RPBE's error is mostly that of NH₃ and two alkanes, which it binds too weakly or not at all. In rev-vdW-DF2, 7 differences between them of over 0.2 eV (0.61 on average) were 25% off, and 100% had the right sign. So rev-vdW-DF2 missed our pass mark (0.2 eV and 25%, with differences under 50% off and 85% right in sign). Trends between faces are barely tested. No measured case had a halogen, a precursor or a large ligand, or was on Mo or a compound.", "In all 26 whole reactions that were checked against tabulated enthalpies (of metal halides, carbonyls and RuO₄), all four methods put the way from the gaseous precursor to the film too far uphill, by a mean 1.6 to 1.9 eV a molecule (47% to 57% of the mean size). Their spread doesn't show this error, and how it's shared among the steps is unknown.", "A random 75 early fragments were searched again, about three times as hard and from another seed. In rev-vdW-DF2 that found a state over 0.1 eV lower (3% of a mean formation energy) in 6 of them, by at most 0.8 eV. The larger ones among them had had about 50 to 65 starts on PET-MAD, where later ones have 112."], "first_starts_that_became_something_else_on_PET-MAD": {"Mo(PF2)(PF)(PF3)3* + F*": 9, "Mo(PF2)2(PF)(PF3)2* + 2 F*": 8, "Mo(PF2)3(PF)(PF3)* + 3 F*": 8, "Mo(PF2)3(PF3)2* + F*": 7, "others": 75}, "formation_energy_eV": {"reaction": "Mo(solid) + 13 HF(g) + 5 PH3(g) → Mo(PF2)2(PF3)3* + 14 H2(g)", "rev-vdW-DF2": -12.31, "r²SCAN+rVV10": -13.74, "optB88-vdW": -12.94, "RPBE": -7.38, "range": "6.36 eV, 55% of their mean size (1.43 eV without RPBE)", "signs": "agree"}, "in_rev-vdW-DF2": {"bonded": "Mo to 4 Mo; F to 1 Mo (×3); P to 3 Mo; P to 2 Mo; P to 1 Mo", "bonds_to_the_slab_Å": {"Mo1–Mo(s)": [2.66, 2.91, 3.1, 3.22], "F2–Mo(s)": [2.25], "P3–Mo(s)": [2.32, 2.94, 2.96], "F8–Mo(s)": [2.35], "F14–Mo(s)": [2.37], "P15–Mo(s)": [2.35, 3.04], "P18–Mo(s)": [2.37]}, "own_bonds_Å": {"F2–P3": 1.74, "P3–F4": 1.6, "P3–F5": 1.61, "Mo1–P7": 2.3, "F6–P7": 1.59, "P7–F8": 1.66, "P7–F9": 1.59, "Mo1–P11": 2.39, "F10–P11": 1.57, "P11–F12": 1.57, "P11–F13": 1.58, "Mo1–P15": 2.41, "F14–P15": 1.71, "P15–F16": 1.61, "Mo1–P18": 2.45, "F17–P18": 1.61, "P18–F19": 1.62}, "bader_charge_e": -1.74, "bader_charges_e": {"Mo1": 0.49, "F2": -0.78, "P3": 1.67, "F4": -0.79, "F5": -0.8, "F6": -0.81, "P7": 2.05, "F8": -0.81, "F9": -0.78, "F10": -0.79, "P11": 2.3, "F12": -0.78, "F13": -0.79, "F14": -0.79, "P15": 0.92, "F16": -0.8, "F17": -0.8, "P18": 1.14, "F19": -0.8}, "work_function_eV": {"clean": 4.84, "with_it": 5.41}, "d_band_centre_of_the_bonded_atoms_when_clean_eV": -0.2, "largest_move_of_a_slab_atom_Å": 0.2, "wavenumbers_cm-1": "29 37 49 50 59 71 78 79 89 101 111 112 119 134 137 142 153 170 175 179 182 188 193 196 210 215 221 227 262 270 280 294 312 330 345 350 359 371 375 396 403 450 475 492 502 536 589 714 727 738 743 759 779 784 835 836 845", "poses_and_their_eV_above_it_on_the_structures_mesh": [["Mo to 4 Mo; F to 1 Mo (×3); P to 3 Mo; P to 2 Mo; P to 1 Mo", 0.0], ["Mo to 4 Mo; F to 1 Mo (×3); P to 4 Mo; P to 3 Mo", 0.04]], "structure_Å": "Mo1 0.00 0.00 2.30; F2 3.03 3.79 2.24; P3 2.16 2.28 2.17; F4 1.46 2.71 3.55; F5 3.41 1.53 2.86; F6 -1.88 -2.81 3.08; P7 -1.80 -1.22 3.04; F8 -3.32 -1.05 2.37; F9 -2.37 -1.00 4.50; F10 -0.18 1.04 5.58; P11 0.57 0.05 4.62; F12 2.04 0.36 5.08; F13 0.37 -1.27 5.47; F14 0.65 -3.45 2.36; P15 1.44 -1.93 2.23; F16 2.41 -2.31 3.45; F17 -1.16 3.30 3.10; P18 -1.55 1.89 2.42; F19 -2.88 1.70 3.31; Mo(s) -0.69 -1.15 0.00; Mo(s) -1.56 1.49 0.08; Mo(s) 2.06 -1.12 0.11; Mo(s) 1.23 1.55 0.17; Mo(s) 3.02 4.07 0.01; Mo(s) 3.95 1.42 -0.01; Mo(s) -3.37 -1.11 0.02; Mo(s) 0.27 -3.70 0.04"}, "doubts": ["Some of these results are doubtful; see the notes after them."], "notes_on_the_results": {"doubts": ["In DFT 1 of its 5 starts didn't stay whole, and the lowest of those became Mo(PF2)3(PF3)2* + F*, so this minimum may be a high and short-lived one, whose energy is no guide to how strongly the face binds it."]}, "run_times": ["a search for a fragment's poses with the learned potential PET-MAD (119 atoms): 1,439 s on 16 vCPUs (AMD EPYC).", "relaxations with a learned potential, and not DFT (119 atoms): 55 s on one shared H100.", "rev-vdW-DF2 relaxation of a slab, 6 runs (100 to 119 atoms): 112 to 1,380 s each on 16 vCPUs (AMD EPYC, Intel Xeon).", "rev-vdW-DF2 single point on a slab, with a search for lower electronic states, 4 runs (100 to 119 atoms): 64 to 1,078 s each on 16 vCPUs (AMD EPYC).", "r²SCAN+rVV10 single point on a slab, with a search for lower electronic states, 2 runs (100 to 119 atoms): 253 to 373 s each on 16 vCPUs (AMD EPYC).", "optB88-vdW single point on a slab, with a search for lower electronic states, 2 runs (100 to 119 atoms): 78 to 125 s each on 16 vCPUs (AMD EPYC).", "RPBE single point on a slab, with a search for lower electronic states, 2 runs (100 to 119 atoms): 63 to 104 s each on 16 vCPUs (AMD EPYC).", "rev-vdW-DF2 force constants of an adsorbate by finite differences in the DFT code, 4 runs (119 atoms): 782 to 1,027 s each on 16 vCPUs (AMD EPYC)."]}